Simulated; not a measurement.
{"formula": "C12H9AuCl3N3", "space_group": "P-1", "property": "refractive index and optical absorption", "method": {"name": "r²SCAN+rVV10 by independent particles, moved to HSE06's gap, without excitons, local fields, phonons or spin–orbit coupling", "program": "dft", "known_error": "In our tests on three crystals of molecules or rare-gas atoms the refractive index was 6 to 9% too high, partly because their relaxed cells are denser than the measured ones."}, "notes": ["Local fields, which are strong in a molecule or a molecular ion, would lower the index most along its bonds, and can halve the birefringence. If p, d or f levels of Au form a band edge, spin–orbit coupling mixes them, which can brighten a weak or forbidden transition, though not one that parity forbids, and can shrink the spread between polarisations.", "The onsets rest on HSE06's gap, which is too narrow in such crystals, and leave out excitons, which lower a real edge and so take back much of that error, or reverse it. In our two tests, that gap lay 0.3 and 0.4 eV above the measured edge of absorption.", "Coordinates of k are in the reciprocal axes of the conventional cell."], "caution": "Some of these results are doubtful; see the notes after them.", "values": {"refractive_index_at_long_wavelengths": 1.94, "electronic_permittivity": 3.77, "refractive_index_at_589_nm": 2.03, "refractive_index_at_589_nm_by_polarisation": {"at 47° from a": 1.83, "at 23° from b": 2.08, "another way at 47° from a": 2.18}, "birefringence_at_long_wavelengths": 0.312, "birefringence_at_589_nm": 0.351, "abbe_number": null, "onset_of_direct_absorption_at_1_per_μm_eV": 2.51, "onset_above_band_gap_eV": 0.18, "onset_of_direct_absorption_at_10_per_μm_eV": 3.54, "direct_absorption_at_589_nm_per_μm": 0, "efficiency_of_an_ideal_solar_cell_0.5_μm_thick_by_direct_absorption_percent": 5.9}, "structure": {"cell": {"a": 7.762, "b": 9.791, "c": 9.793, "alpha": 112.44, "beta": 96.3, "gamma": 99.56}, "sites": [["Au", "2i", 0.1956, 0.1913, 0.1516], ["C", "2i", 0.0865, 0.7595, 0.3852], ["C", "2i", 0.1191, 0.7086, 0.4975], ["C", "2i", 0.1228, 0.6813, 0.2436], ["C", "2i", 0.1857, 0.5788, 0.4635], ["C", "2i", 0.1887, 0.5531, 0.2233], ["C", "2i", 0.2428, 0.3198, 0.0377], ["C", "2i", 0.2729, 0.5213, 0.9765], ["C", "2i", 0.3148, 0.4052, 0.8621], ["C", "2i", 0.3275, 0.1436, 0.8135], ["C", "2i", 0.3732, 0.3886, 0.7264], ["C", "2i", 0.3831, 0.1298, 0.6835], ["C", "2i", 0.4066, 0.2532, 0.6388], ["N", "2i", 0.2205, 0.5019, 0.3285], ["N", "2i", 0.2304, 0.4661, 0.0817], ["N", "2i", 0.2938, 0.2808, 0.903], ["H", "2i", 0.0322, 0.8591, 0.407], ["H", "2i", 0.0923, 0.7674, 0.6087], ["H", "2i", 0.1004, 0.7203, 0.1547], ["H", "2i", 0.2122, 0.5343, 0.5474], ["H", "2i", 0.2739, 0.6361, 0.991], ["H", "2i", 0.3076, 0.0553, 0.8547], ["H", "2i", 0.3958, 0.4863, 0.6987], ["H", "2i", 0.4109, 0.0225, 0.6148], ["H", "2i", 0.4515, 0.2384, 0.5342], ["Cl", "2i", 0.104, 0.8111, 0.8959], ["Cl", "2i", 0.1419, 0.0496, 0.2929], ["Cl", "2i", 0.5046, 0.8053, 0.8101]], "relaxed_in": "r²SCAN+rVV10", "starting_structure": "a measured one from the Crystallography Open Database"}, "ground_state": {"method": "r²SCAN+rVV10", "program": "dft", "energy_above_hull_meV_per_atom": 302, "magnetic_order": "none"}, "notes_on_the_results": {"notes": ["Every transition is moved up by 0.74 eV, which makes the least direct gap 2.37 eV, as in HSE06. The band gap in HSE06 is 2.34 eV, and without phonons nothing is absorbed between the two.", "The transition across r²SCAN+rVV10's least direct gap, at the zone-boundary point k = (0, 0, 0.5), is forbidden or nearly so: its Kane energy 2|p|²/m is under 0.01 eV. The first transition at that point whose mean Kane energy is 1 eV or more lies 2.17 eV higher.", "Some polarisation reaches 1 per μm at 2.47 eV, but from 2.75 to 3.26 eV none does, and only at 3.53 eV do they all. The first polarisation lies nearly perpendicular to the bc plane and the last nearly perpendicular to the ab plane, 89° apart. In between, the strongest absorption falls back to 0.02 per μm, at 3.14 eV.", "Up to 9 eV, the mean ε₂, smoothed by 0.1 eV, has peaks of 2.6 at 3.7 eV, 4.1 at 4.7 eV, 5.3 at 5.3 eV and 1.8 at 8.1 eV.", "The mean index rises by 0.0813 from 656 to 486 nm, for an Abbe number of 12.7, which doesn't count, since the crystal absorbs at or near those wavelengths.", "Sunlight (AM1.5G) offers 8.4 mA/cm² above the band gap of 2.34 eV, of which a film 500 nm thick on a mirror, with no reflection at its front, absorbs 3.2. With only the radiative loss of a perfect absorber with that gap, a film's efficiency would be 5.9%.", "Spin–orbit coupling, which is left out, widens the band gap by 0.05 eV, but hardly changes the least direct one.", "A weaker band lies below the main absorption, and the onset at 1 per μm may be either's.", "The remaining notes are on the crystal's structure and ground state.", "Its volume ends 5% smaller than in the measured structure from which it began. The calculation leaves out thermal and zero-point expansion.", "In our tests on crystals of molecules, so narrow a gap in r²SCAN+rVV10 was typically 25 to 40% narrower than HSE06's."]}, "run_times": {"this_property": ["HSE06 single point with band energies (56 atoms, 18 k-points, bands at 6 k-points): 33 s on 32 vCPUs (AMD EPYC).", "r²SCAN+rVV10 single point with independent-particle optics (56 atoms, 36 k-points, 262 bands, k·p interpolation between the k-points): 98 s on 16 vCPUs (Intel Xeon).", "r²SCAN+rVV10 single point with independent-particle optics (56 atoms, 36 k-points, 1 k-point for the optics, 76 empty bands): 45 s on 16 vCPUs (Intel Xeon).", "Together these used 56 vCPU-minutes."]}}